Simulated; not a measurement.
{"formula": "MgNi4Cu", "space_group": "F-43m", "property": "vacancy", "of": {"defect": "Mg vacancy", "ends_as": "another defect, in which one Ni atom has moved into the empty site", "charge": 0}, "method": {"name": "r²SCAN supercell, relaxed in a fixed cell", "program": "dft", "known_error": "In 25 pure metals the vacancy's energy was 0.3 eV from the measured one on average and up to 1.1 eV off; no alloy or metallic compound was checked, and of magnetic compounds only two oxides, whose O vacancies were 0.3 and 0.9 eV too high."}, "notes": ["Those differ slightly, which adds to the error of any difference between the runs, and can by itself fail a check.", "It is in a ferromagnetic supercell of 48 atoms that repeats every 9.3 Å.", "In the compound the chemical potential of Mg is at most its element's, and wherever it is lower, the vacancy costs less by as much."], "caution": "The crystal's structure or ground state is in some doubt; see the notes after the results.", "structure": {"cell": {"a": 6.607}, "sites": [["Mg", "4a", 0, 0, 0], ["Ni", "16e", 0.6247, 0.6247, 0.6247], ["Cu", "4c", 0.25, 0.25, 0.25]], "relaxed_in": "r²SCAN", "starting_structure": "a calculated one from the Alexandria database"}, "values": {"formation_energy_with_its_atom_put_in_its_element_eV": 2.18, "the_same_with_no_atom_moved_eV": 3.1, "element_as": "hcp Mg (space group P6_3/mmc)", "change_of_net_moment_muB": 2.4}, "ground_state": {"method": "r²SCAN", "program": "dft", "energy_above_hull_meV_per_atom": 87, "magnetic_order": "ferromagnetic", "kind_of_order_is_decided_in_this_method": false}, "notes_on_the_results": {"notes": ["Relaxing moves the nearest atoms: 12 Ni by between 2.41 Å inwards and 0.04 Å outwards; 4 Cu by between 0.05 Å inwards and 0.12 Å outwards. That counts only the distance from the site, and the whole move is up to 3.04 Å. One Ni atom has left its own site and ends in the empty one. The distances that shorten by 0.4 Å or more, to under 3.6 Å, are 2 Ni–Ni from 5.23 to 2.49 Å, 1 Cu–Ni from 4.29 to 2.63 Å, 1 Cu–Ni from 5.42 to 2.63 Å, 6 Ni–Ni from 4.05 to 2.63 Å, 2 Ni–Ni from 4.67 to 2.64 Å, 2 Mg–Ni from 4.29 to 3.49 Å and 1 more, which may include new bonds.", "The final run's finer k-points lowered the vacancy's energy by 0.13 eV, which is included. A learned potential (PET-OMat) gave DFT its first guess, and found no other low minimum by pushing the atoms around this vacancy. The potential also relaxed nearby atoms of other elements into the empty site. Only its lowest result was a further starting structure for DFT, with one Ni moved in from 2.7 Å away. That led to the lowest form. A form with the site still empty could persist behind a barrier, which wasn't calculated. Such a search can miss a still lower form. Also relaxed: the same site from its first guess, 0.88 eV higher (its largest move is Cu's 0.06 Å).", "The remaining notes are on the crystal's structure and ground state.", "The magnetic order is undecided, since the lowest states are too close to rank with confidence. DFT often gives a metal weak moments that the real one lacks, so this one's may not be real."]}, "run_times": {"this_property": ["The learned potential PET-OMat, relaxations of a supercell with a vacancy (47 atoms, 1 defect position): 33 s on 16 vCPUs (Intel Xeon).", "r²SCAN relaxation in a fixed cell, 2 runs (47 atoms, 3×3×3 k-mesh, spin-polarised, 3 steps): 52 to 80 s each on 16 vCPUs (Intel Xeon).", "r²SCAN single point, 3 runs (6 atoms, spin-polarised): from 4 s (6×6×6 k-mesh) to 12 s (12×12×12 k-mesh) on 4 vCPUs (AMD EPYC), summing to 20 s.", "r²SCAN single point, 2 runs (47 atoms, spin-polarised): 28 s (3×3×3 k-mesh) and 3.5 min (6×6×6 k-mesh) on 16 vCPUs (Intel Xeon).", "r²SCAN relaxation in a fixed cell, 3 runs (3×3×3 k-mesh, spin-polarised, 4 steps): from 3.7 min (48 atoms) to 16 min (47 atoms) on 4 vCPUs (Intel Xeon), summing to 26 min.", "r²SCAN single point (47 atoms, 3×3×3 k-mesh, spin-polarised): 1.9 h on 4 vCPUs (Intel Xeon).", "r²SCAN single point (47 atoms, 6×6×6 k-mesh, spin-polarised): 17 min on 16 vCPUs (Intel Xeon).", "r²SCAN single point, 2 runs (47 atoms, 3×3×3 k-mesh, spin-polarised): 8.2 to 17 min each on 4 vCPUs (Intel Xeon).", "Together these used 18 vCPU-hours.", "Its runs, timed or not, include those on the perfect crystal, but not any shared ones behind its element's energy.", "Besides those, the learned potential PET-OMat, relaxations with an atom of another element moved into the empty site: 6 min on 16 vCPUs (AMD EPYC), for 64 vacancies at once."]}}